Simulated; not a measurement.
{"formula": "K3Ag2ZnF9", "space_group": "C2/m", "property": "magnetic ground state among collinear orders", "method": {"name": "r²SCAN", "program": "dft", "known_error": "On insulators without a U in our tests, it told rightly whether a magnet has a net moment or is an antiferromagnet in 124 of 135, missed measured ordered moments by 0.4 μB on average, and gave an order to 9 of 22 that really have none. Its competing phases and elements may have used any of our builds. Put on one zero, their energies agreed within 0.13 meV per atom in nine of ten, but about one magnetic run in fifty ended in another state."}, "notes": ["The moments are spins alone, and a site's is that within a sphere whose radius is about 0.4 of its atom's shortest bond.", "A label such as F2 counts that element's sites, in the structure's order."], "caution": "Some of these results are doubtful; see the notes after them.", "structure": {"cell": {"a": 10.316, "b": 5.994, "c": 7.338, "beta": 90.94}, "sites": [["K", "2a", 0, 0, 0], ["K", "4i", 0.3338, 0, 0.3352], ["Ag", "4i", 0.3349, 0, 0.8244], ["Zn", "2c", 0, 0, 0.5], ["F", "2b", 0, 0.5, 0], ["F", "4e", 0.25, 0.25, 0], ["F", "4i", 0.1687, 0, 0.6424], ["F", "8j", 0.0689, 0.2354, 0.3364]], "relaxed_in": "r²SCAN", "starting_structure": "a calculated one from the Alexandria database"}, "values": {"magnetic_order": "antiferromagnetic", "kind_of_order_is_decided_in_this_method": true, "net_moment_μB_per_formula_unit": 0.0, "site_moments_μB": {"Ag": [0.41, -0.41], "F2": [0.13, -0.13], "F4": [0.03, -0.03], "F3": [0.05, -0.05]}, "list_of_orders": [{"order": "the ground state's order (spins opposed in 1/3 of the Ag–Ag pairs at 4.30 Å and 1/3 at 5.88 Å)", "energy_meV_per_magnetic_atom": -17.9}, {"order": "spins opposed in 1/3 of the Ag–Ag pairs at 4.30 Å and 2/3 at 5.88 Å", "energy_meV_per_magnetic_atom": -16.6}, {"order": "spins opposed in 2/3 of the Ag–Ag pairs at 4.30 Å and 2/3 at 5.88 Å (0.2 μB on Ag)", "energy_meV_per_magnetic_atom": -1.1}, {"order": "parallel spins", "energy_meV_per_magnetic_atom": 0}]}, "ground_state": {"method": "r²SCAN", "program": "dft", "energy_above_hull_meV_per_atom": 16}, "notes_on_the_results": {"notes": ["By their coarse meshes of k-points, the list's energies can be several meV off.", "The crystal's relaxation began in space group P-3m1 with 15 atoms in the primitive cell, and didn't keep that symmetry.", "Spins are opposed in all of the Ag–Ag pairs at 4.24 Å and in none at 4.34 Å. The spins form (100) layers 1.8 to 3.4 Å apart, two up and two down. The pairs that F bridges at over 140° are Ag–F–Ag at 4.24 Å (180°), all opposed; and Ag–F–Ag at 4.34 Å (180°), all parallel.", "This is the lowest state found from 13 collinear starts. The list's distances and energies, per Ag, are from rougher runs with fewer k-points, on the structure relaxed from parallel spins. With the two compared states relaxed and with the full k-points, this state lies 25 meV per Ag below parallel spins. The list leaves out further states, from +0.9 up.", "Without a U, the gap in r²SCAN of a compound with moments on an open d shell can be several times too narrow."]}}